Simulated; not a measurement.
{"formula": "Ca2ScRhO6", "space_group": "P2_1/c", "property": "band gap", "method": {"name": "HSE06, without phonons or spin–orbit coupling", "program": "dft", "known_error": "In our one test on a magnet of a 4d or 5d metal HSE06's gap was about 2 eV wider than the measured one, and in 44 magnetic insulators of 3d metals it missed by 0.7 eV on average."}, "notes": ["The least direct gap is taken within one spin.", "HSE06's band edges were sought on its k-mesh, at points where the ground state's bands lie at or near their edges, and where its own levels pointed to a narrower gap. So a place that symmetry doesn't fix is usually taken from those bands, and is only rough.", "Coordinates of k are in the reciprocal axes of the conventional cell.", "The remaining notes are on the crystal's structure and ground state.", "Without a U, r²SCAN can turn an insulating oxide or halide with moments into a metal.", "r²SCAN can give a metal moments that are too large, or that the real one lacks, and can choose the wrong order."], "caution": "Some of these results are doubtful; see the notes after them.", "structure": {"cell": {"a": 5.427, "b": 5.593, "c": 9.44, "beta": 124.74}, "sites": [["Ca", "4e", 0.2632, 0.0546, 0.7498], ["Sc", "2a", 0, 0, 0], ["Rh", "2d", 0.5, 0, 0.5], ["O", "4e", 0.1657, 0.0282, 0.2581], ["O", "4e", 0.2572, 0.6966, 0.0472], ["O", "4e", 0.3572, 0.2118, 0.0498]], "relaxed_in": "r²SCAN", "starting_structure": "a calculated one from the Alexandria database"}, "values": {"band_gap_eV": 0.49, "gap_type": "indirect", "valence_top_at": "zone-boundary point k = (0.5, 0, 0)", "conduction_bottom_at": "Γ", "least_direct_gap_eV": 1.08, "least_direct_gap_at": "near k = (0.29, 0.21, −0.3)"}, "ground_state": {"method": "r²SCAN", "program": "dft", "energy_above_hull_meV_per_atom": 9, "band_gap_eV": 0.0, "magnetic_order": "ferromagnetic"}, "notes_on_the_results": {"notes": ["Both edges belong to the minority spin.", "HSE06 can hold up moments and open a false gap in a compound of a 4d or 5d metal that is really a metal, as many ruthenates and molybdates are.", "The remaining notes are on the crystal's structure and ground state.", "The ground state leaves out spin–orbit coupling, which is strong on Rh, and can change or remove the moments, and with them the order and any gap."]}, "run_times": {"this_property": ["HSE06 single point with band energies, 2 runs (20 atoms, 64 k-points, bands at 8 k-points, spin-polarised): 3.0 min each on 16 vCPUs (AMD EPYC).", "PBEsol+U single point, 6 runs (20 atoms, 12 k-points, spin-polarised): 10 to 14 s each on 4 vCPUs (AMD EPYC), summing to 74 s.", "PBEsol+U search for the lowest filling of the orbitals (20 atoms, 12 k-points, spin-polarised, light settings): 2.1 min on 4 vCPUs (AMD EPYC).", "Together these used 1.8 vCPU-hours."]}}